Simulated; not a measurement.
{"formula": "ZnSO4", "space_group": "Cmcm", "property": "dielectric response", "method": {"name": "r²SCAN perturbation theory, at 0 K", "program": "dft", "known_error": "In our tests against measurements, in r²SCAN, electronic permittivities of main-group and closed-shell compounds were typically 4% too high (65 crystals), and static ones under 20 were 4% off (85, mostly measured at room temperature)."}, "notes": ["The indices and the reflectance, at normal incidence, hold well below the gap and above the vibrations, and the polarisability is by Clausius and Mossotti's relation. A single permittivity is a mean over directions, and the single index and the reflectance follow from the mean electronic permittivity. The principal indices are listed lowest first, and the birefringence is their spread.", "Tensors have x along a and y in the plane of a and b, and a Born tensor is that of the atom at its site's listed position, with a row for each direction of the field. An element's sites are numbered in the structure's order.", "The listed frequencies are harmonic, at Γ and transverse, with each degenerate set given once. Stability away from Γ wasn't calculated.", "The remaining notes are on the crystal's structure and ground state.", "The gap in r²SCAN is typically 20 to 30% too narrow, by our tests."], "values": {"static_permittivity": 9.9, "electronic_permittivity": 2.9, "ionic_permittivity": 6.99, "refractive_index": 1.7, "principal_refractive_indices": [1.688, 1.708, 1.716], "birefringence": 0.028, "reflectance_below_the_gap": 0.068, "electronic_polarisability_Å3_per_formula_unit": 6.17, "static_permittivity_tensor": [[14.9, 0, 0], [0, 6.32, 0], [0, 0, 8.43]], "electronic_permittivity_tensor": [[2.95, 0, 0], [0, 2.92, 0], [0, 0, 2.85]], "born_charges_e": [{"site": "Zn", "mean": 2.54, "tensor": [[2.55, 0, 0], [0, 2.59, -0.38], [0, 0.35, 2.49]]}, {"site": "S", "mean": 3.85, "tensor": [[4.2, 0, 0], [0, 3.86, 0], [0, 0, 3.5]]}, {"site": "O1", "mean": -1.49, "tensor": [[-0.95, 0, 0], [0, -1.81, -0.73], [0, -0.72, -1.7]]}, {"site": "O2", "mean": -1.71, "tensor": [[-2.43, -0.86, 0], [-0.87, -1.42, 0], [0, 0, -1.3]]}], "infrared_active_frequencies_cm-1": [119, 136, 140, 179, 205, 280, 321, 472, 581, 595, 659, 981, 1003, 1123, 1174], "permittivity_that_each_adds": [2.58, 1.44, 0.01, 1.08, 0.44, 0.38, 0.19, 0.04, 0.03, 0.06, 0.08, 0.04, 0.31, 0.18, 0.14], "other_optical_frequencies_cm-1": [84, 153, 155, 193, 217, 225, 264, 337, 445, 469, 477, 590, 598, 672, 975, 987, 1101, 1233], "highest_polar_longitudinal_frequency_cm-1": 1262}, "measured": ["Measured on ZnSO4 (zincosite): refractive index 1.669 (at 589 nm, single value).", "Measured on ZnSO4 (Pnma): refractive index 1.658 (298 K).", "Measured on ZnSO4 (zincosite): refractive index 1.669 (at 589 nm)."], "structure": {"cell": {"a": 5.22, "b": 7.867, "c": 6.483}, "sites": [["Zn", "4a", 0, 0, 0], ["S", "4c", 0, 0.3501, 0.25], ["O", "8f", 0, 0.2488, 0.0612], ["O", "8g", 0.2328, 0.4621, 0.25]], "relaxed_in": "r²SCAN", "starting_structure": "a calculated one from the Alexandria database"}, "ground_state": {"method": "r²SCAN", "program": "dft", "energy_above_hull_meV_per_atom": 0, "magnetic_order": "none"}, "notes_on_the_results": {"notes": ["Of the 6.99 that the ions add to the mean permittivity, 2.58 comes from the vibration at 119 cm⁻¹ (kinetic energy 60% O and 36% Zn), 1.44 from that at 136 cm⁻¹ (57% Zn, 29% O and 14% S) and 1.08 from that at 179 cm⁻¹ (76% O and 22% Zn). The polar vibrations' mean frequency, weighted by what each adds and taken over inverse squares, is 150 cm⁻¹.", "The lowest optical vibration's kinetic energy is 98% Zn, and the highest one's 56% O and 44% S.", "The structure's symmetry forbids piezoelectricity."]}, "run_times": {"this_property": ["r²SCAN DFPT Γ-point phonons, permittivity and Born charges with their ground state (12 atoms, 72 k-points, further k-points of its own for the field's response): 12 s on 16 vCPUs (AMD EPYC)."]}}